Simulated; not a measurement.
{"formula": "Tb4GaSbS9", "space_group": "Aea2", "property": "relaxed structure and ground state", "method": {"name": "r²SCANh", "program": "our DFT code", "in_general": "The crystal is relaxed with density functional theory in our DFT code, a plane-wave PAW code, using r²SCANh, a hybrid of r²SCAN with a tenth of exact exchange, with spin. DFT starts from a learned potential's guess (PET-MAD or PET-OMat) where that lies near the starting structure, and from the starting structure too where the guess goes far. A few collinear magnetic orders are tried wherever a moment survives, and the relaxation keeps the starting symmetry unless such an order lowers it. All this is at 0 K, for perfectly ordered crystals, without zero-point energy, spin–orbit coupling, a Hubbard U or long-range dispersion forces. Here r²SCAN relaxes each crystal first and searches its magnetic orders. r²SCANh then relaxes it again on a coarser k-mesh, and its energy is corrected to the usual mesh by the change that r²SCAN shows between the two. That leaves an error of about 2 meV per atom in an insulator, and up to 20 in a metal. Where both functionals give a crystal no moments and a gap of over 0.15 eV, and r²SCAN shows that the coarser mesh displaces its structure, that is corrected in the same way.", "caveats": ["Holding 4f in the core can leave false steps in formation energy against La and Lu, which keep it in the valence. We haven't measured them in r²SCANh. A frozen 4f shell overstates the lanthanides' contraction. In our r²SCAN tests against measured cells, insulators' volumes were typically 2% too large with Pr or Nd and 1 to 2% too small with Dy to Tm, against 0.5% too large with Y, La or Lu.", "Our PAW files hold the 4f electrons of Tb in the core, as those of a trivalent ion, so its 4f moments and levels are left out unless a method treats that shell by name."]}, "notes": ["Tb is calculated as trivalent, with its 4f electrons held in the core, so their moment and levels are left out. Its PAW file is pslibrary's, regenerated by Quantum ESPRESSO 7.5's atomic code with an added f projector that was set by agreement with VASP.", "Holding 4f in the core can leave false steps in formation energy against La and Lu, which keep it in the valence. We haven't measured them in r²SCANh. A frozen 4f shell overstates the lanthanides' contraction. In our r²SCAN tests against measured cells, insulators' volumes were typically 2% too large with Pr or Nd and 1 to 2% too small with Dy to Tm, against 0.5% too large with Y, La or Lu."], "values": {"volume_Å3_per_atom": 22.11, "density_g_per_cm3": 5.59, "formation_energy_eV_per_atom": -1.844, "band_gap_eV": 3.18, "least_direct_gap_eV": 3.22, "magnetic_order_without_4f_moments": "none"}, "structure": {"cell": {"a": 13.519, "b": 13.884, "c": 14.139}, "sites": [["Tb", "8b", 0.0997, 0.1718, 0], ["Tb", "8b", 0.1041, 0.1098, 0.4525], ["Tb", "8b", 0.1856, 0.1661, 0.7187], ["Tb", "8b", 0.1878, 0.3905, 0.4917], ["Ga", "8b", 0.0907, 0.3948, 0.2273], ["Sb", "8b", 0.1139, 0.4209, 0.764], ["S", "4a", 0, 0, 0.008], ["S", "4a", 0, 0, 0.6353], ["S", "8b", 0.0124, 0.1927, 0.8199], ["S", "8b", 0.0694, 0.2538, 0.575], ["S", "8b", 0.0814, 0.0937, 0.2561], ["S", "8b", 0.0996, 0.4096, 0.9359], ["S", "8b", 0.1884, 0.3011, 0.1324], ["S", "8b", 0.1973, 0.4865, 0.3153], ["S", "8b", 0.2445, 0.2325, 0.3868], ["S", "8b", 0.2467, 0.0579, 0.0711]], "relaxed_in": "r²SCANh", "starting_structure": "a measured one from the Crystallography Open Database", "before_relaxation": {"space_group": "Aea2", "cell": {"a": 13.53, "b": 13.85, "c": 14.05}, "sites": [["Tb", "8b", 0.1008, 0.1716, 0], ["Tb", "8b", 0.1036, 0.1113, 0.4472], ["Tb", "8b", 0.1824, 0.1658, 0.7167], ["Tb", "8b", 0.1864, 0.3908, 0.4897], ["Ga", "8b", 0.0919, 0.3949, 0.2266], ["Sb", "8b", 0.1129, 0.4203, 0.7594], ["S", "4a", 0, 0, 0.0079], ["S", "4a", 0, 0, 0.6345], ["S", "8b", 0.0088, 0.1957, 0.8211], ["S", "8b", 0.0681, 0.2531, 0.5738], ["S", "8b", 0.0814, 0.0941, 0.2491], ["S", "8b", 0.0994, 0.4105, 0.9327], ["S", "8b", 0.1901, 0.3014, 0.1312], ["S", "8b", 0.1971, 0.4887, 0.3149], ["S", "8b", 0.2458, 0.2342, 0.3837], ["S", "8b", 0.2489, 0.0573, 0.0688]]}}, "measured": ["Measured at an unlisted temperature: a = 13.530 Å, b = 13.850 Å and c = 14.050 Å (Chen et al., Journal of the American Chemical Society, 2011; COD 4105842). The relaxed volume is 0.8% larger. In the measured cell, the relaxed fractional coordinates put every atom within 0.08 Å of its measured place."], "notes_on_the_results": {"notes": ["Relaxed Tb₄GaSbS₉: space group Aea2, 60 atoms in the primitive cell, 22.11 Å³ per atom, 5.59 g/cm³", "Neighbours: Tb1 has 7 S (6 at 2.72 to 2.86 and 1 at 3.42 Å) [2 more S at 3.79 to 3.90 Å]. Tb2 has 7 S (6 at 2.69 to 2.80 and 1 at 3.31 Å) [2 more S at 3.68 to 3.73 Å]. Tb3 has 8 S (6 at 2.72 to 2.85 and 2 at 3.35 to 3.61 Å). Tb4 has 7 S at 2.70 to 2.99 Å [1 more S at 3.82 Å]. Ga has 4 S (1 at 2.27, 2 at 2.29 and 1 at 2.31 Å) [GaS₄ tetrahedron, angles 106 to 113°]. Sb has 4 S (2 at 2.44, 1 at 2.65 and 1 at 2.81 Å) [SbS₄, all to one side, with angles of 81 to 160°]. S1 has 4 Tb (2 at 2.74 and 2 at 2.97 Å). S2 has 2 Ga at 2.31 Å (111° apart) and 4 Tb (2 at 3.31 and 2 at 3.61 Å). S3 has 1 Ga at 2.27 Å and 2 Tb at 2.77 and 2.82 Å. S4 and S9 have 4 Tb at 2.69 to 2.84 Å. S5 has 2 Sb at 2.44 and 2.65 Å and 2 Tb at 2.80 and 3.35 Å. S6 has 1 Sb at 2.44 Å and 4 Tb (3 at 2.78 to 2.99 and 1 at 3.42 Å). S7 has 1 Ga at 2.29 Å and 3 Tb (1 at 2.81, 1 at 2.86 and 1 at 2.88 Å). S8 has 1 Ga at 2.29 Å, 1 Sb at 2.81 Å and 2 Tb at 2.83 and 2.85 Å. S10 has 4 Tb (1 at 2.70, 1 at 2.72 and 2 at 2.73 Å). The shortest Tb–Sb distance is 3.72 Å, Sb–Sb 3.78 Å, Ga–Ga 3.81 Å, Tb–Ga 3.83 Å and Tb–Tb 3.98 Å.", "Formation energy: −1.844 eV per atom, from hcp Tb (space group P6_3/mmc, with weak ferromagnetic 5d moments in r²SCANh), α-Ga (space group Cmce), rhombohedral Sb (space group R-3m) and orthorhombic S₈ (space group Fddd).", "Magnetism: no moments. Tb's 4f moment is left out, since its 4f electrons are held in the core.", "r²SCAN had relaxed the crystal to 22.18 Å³ per atom.", "Band gap (r²SCANh): 3.18 eV, indirect, from a point near k = (0.34, 0, 0.05) to the zone-boundary point k = (0, 0, 1). The least direct gap is 3.22 eV, at a point near k = (0.27, 0, 0.01). On this structure r²SCAN's gap is 2.61 eV, and its least direct gap is 2.66 eV. Here k is in the reciprocal axes of the conventional cell."]}, "run_times": {"this_calculation": ["The learned potential PET-OMat, first guess at the structure, which DFT may not use (60 atoms): 9 s on 4 vCPUs (AMD EPYC).", "Our DFT code, r²SCAN single point, 3 runs (60 atoms): from 27 s (8 k-points, spin-polarised) to 1.7 min (32 k-points) on 16 vCPUs, summing to 3.2 min.", "Our DFT code, r²SCAN single point (60 atoms, 4 k-points): 38 s on 4 vCPUs (Intel Xeon).", "Our DFT code, r²SCAN relaxation (60 atoms, 8 k-points, 7 steps): 32 s on 16 vCPUs (AMD EPYC).", "Our DFT code, r²SCANh relaxation (60 atoms, 4 k-points, 6 steps): 22 min on 32 vCPUs (AMD EPYC).", "Our DFT code, r²SCAN single point with band energies, 4 runs (60 atoms, 8 k-points): from 48 s (bands at 15 k-points) to 1.7 min (bands at 34 k-points) on 16 vCPUs, summing to 5.2 min.", "Our DFT code, r²SCANh single point with band energies (60 atoms, 4 k-points, bands at 3 k-points): 15 min on 32 vCPUs (AMD EPYC).", "Together these used 22 vCPU-hours."]}}